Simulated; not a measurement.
{"formula": "BiZn2VO6", "space_group": "P-1", "property": "infrared spectrum", "method": {"name": "r²SCAN, from the harmonic vibrations at Γ and the Born charges", "program": "dft", "known_error": "In our tests of r²SCAN on 200 measured infrared and Raman lines of 41 crystals, half of the frequencies were within 1.6% and nine in ten within 7%, soft ones worst, but no intensity was compared with a measurement."}, "notes": ["By symmetry, the optical modes are 30Ag, seen in Raman spectra alone; and 27Au, seen in infrared spectra alone.", "The lines are at their harmonic, transverse frequencies. Stability away from Γ wasn't calculated. Intensities are areas, averaged over directions and for a mole of the formula as it's written. A relative one has the largest as 100, and is null where symmetry forbids the line. Only the main shares of the kinetic energy are given. A line with no motion named may still stretch bonds.", "The values leave out spin–orbit coupling."], "caution": "Some of these results are doubtful; see the notes after them.", "structure": {"cell": {"a": 5.725, "b": 6.863, "c": 6.897, "alpha": 80.32, "beta": 79.11, "gamma": 80.56}, "sites": [["Bi", "2i", 0.2157, 0.2963, 0.2147], ["Zn", "2i", 0.2762, 0.9082, 0.5885], ["Zn", "2i", 0.2792, 0.3876, 0.6719], ["V", "2i", 0.2284, 0.8052, 0.1148], ["O", "2i", 0.009, 0.3131, 0.8941], ["O", "2i", 0.135, 0.6605, 0.6209], ["O", "2i", 0.1393, 0.9848, 0.279], ["O", "2i", 0.3373, 0.9058, 0.8823], ["O", "2i", 0.3581, 0.1904, 0.494], ["O", "2i", 0.4448, 0.6222, 0.1944]], "relaxed_in": "r²SCAN", "starting_structure": "a calculated one from the Materials Project"}, "values": {"infrared_active_lines": 27, "strongest_line_cm-1": 739, "its_intensity_km_per_mol": 1268, "total_intensity_km_per_mol": 7768, "highest_polar_longitudinal_frequency_cm-1": 916, "lines": [{"frequency_cm-1": 65, "symmetry": "Ag", "relative_intensity": null, "raman_active": true, "kinetic_energy": "Bi 61%, Zn 26%"}, {"frequency_cm-1": 73, "symmetry": "Ag", "relative_intensity": null, "raman_active": true, "kinetic_energy": "Bi 79%"}, {"frequency_cm-1": 82, "symmetry": "Au", "relative_intensity": 7, "raman_active": false, "kinetic_energy": "Zn 44%, O 29%, V 15%"}, {"frequency_cm-1": 82, "symmetry": "Ag", "relative_intensity": null, "raman_active": true, "kinetic_energy": "Zn 57%, O 17%, Bi 16%"}, {"frequency_cm-1": 87, "symmetry": "Ag", "relative_intensity": null, "raman_active": true, "kinetic_energy": "Bi 79%"}, {"frequency_cm-1": 87, "symmetry": "Au", "relative_intensity": 0, "raman_active": false, "kinetic_energy": "Zn 57%, Bi 31%"}, {"frequency_cm-1": 105, "symmetry": "Ag", "relative_intensity": null, "raman_active": true, "kinetic_energy": "Zn 70%, O 19%"}, {"frequency_cm-1": 114, "symmetry": "Au", "relative_intensity": 8, "raman_active": false, "kinetic_energy": "Bi 36%, Zn 36%, O 18%"}, {"frequency_cm-1": 114, "symmetry": "Ag", "relative_intensity": null, "raman_active": true, "kinetic_energy": "O 36%, Zn 35%, Bi 20%"}, {"frequency_cm-1": 127, "symmetry": "Ag", "relative_intensity": null, "raman_active": true, "kinetic_energy": "Zn 52%, O 40%"}, {"frequency_cm-1": 134, "symmetry": "Au", "relative_intensity": 2, "raman_active": false, "kinetic_energy": "Zn 41%, Bi 38%, O 18%"}, {"frequency_cm-1": 138, "symmetry": "Ag", "relative_intensity": null, "raman_active": true, "kinetic_energy": "Zn 58%, O 29%"}, {"frequency_cm-1": 142, "symmetry": "Au", "relative_intensity": 10, "raman_active": false, "kinetic_energy": "Zn 50%, O 37%"}, {"frequency_cm-1": 149, "symmetry": "Au", "relative_intensity": 13, "raman_active": false, "kinetic_energy": "Zn 43%, O 38%, Bi 15%"}, {"frequency_cm-1": 164, "symmetry": "Ag", "relative_intensity": null, "raman_active": true, "kinetic_energy": "O 64%, Zn 26%"}, {"frequency_cm-1": 165, "symmetry": "Au", "relative_intensity": 8, "raman_active": false, "kinetic_energy": "O 55%, Zn 27%"}, {"frequency_cm-1": 169, "symmetry": "Ag", "relative_intensity": null, "raman_active": true, "kinetic_energy": "O 53%, V 28%, Zn 17%", "motion": "shifts VO₄ groups"}, {"frequency_cm-1": 171, "symmetry": "Au", "relative_intensity": 16, "raman_active": false, "kinetic_energy": "O 47%, Zn 36%, V 16%"}, {"frequency_cm-1": 179, "symmetry": "Ag", "relative_intensity": null, "raman_active": true, "kinetic_energy": "O 40%, Zn 35%, V 21%"}, {"frequency_cm-1": 190, "symmetry": "Ag", "relative_intensity": null, "raman_active": true, "kinetic_energy": "O 45%, Zn 33%, V 18%"}, {"frequency_cm-1": 202, "symmetry": "Au", "relative_intensity": 13, "raman_active": false, "kinetic_energy": "O 64%, Zn 25%"}, {"frequency_cm-1": 203, "symmetry": "Au", "relative_intensity": 1, "raman_active": false, "kinetic_energy": "O 62%, Zn 24%"}, {"frequency_cm-1": 228, "symmetry": "Ag", "relative_intensity": null, "raman_active": true, "kinetic_energy": "O 49%, Zn 37%"}, {"frequency_cm-1": 237, "symmetry": "Ag", "relative_intensity": null, "raman_active": true, "kinetic_energy": "O 77%, Zn 17%"}, {"frequency_cm-1": 242, "symmetry": "Au", "relative_intensity": 24, "raman_active": false, "kinetic_energy": "O 56%, Zn 30%"}, {"frequency_cm-1": 255, "symmetry": "Au", "relative_intensity": 2, "raman_active": false, "kinetic_energy": "O 86%", "motion": "turns VO₄ groups"}, {"frequency_cm-1": 268, "symmetry": "Ag", "relative_intensity": null, "raman_active": true, "kinetic_energy": "O 77%", "motion": "turns VO₄ groups"}, {"frequency_cm-1": 278, "symmetry": "Ag", "relative_intensity": null, "raman_active": true, "kinetic_energy": "Zn 62%, O 34%"}, {"frequency_cm-1": 285, "symmetry": "Au", "relative_intensity": 5, "raman_active": false, "kinetic_energy": "Zn 51%, O 42%"}, {"frequency_cm-1": 286, "symmetry": "Au", "relative_intensity": 4, "raman_active": false, "kinetic_energy": "O 81%", "motion": "bends VO₄ groups"}, {"frequency_cm-1": 318, "symmetry": "Ag", "relative_intensity": null, "raman_active": true, "kinetic_energy": "O 87%", "motion": "bends VO₄ groups"}, {"frequency_cm-1": 342, "symmetry": "Ag", "relative_intensity": null, "raman_active": true, "kinetic_energy": "O 96%", "motion": "stretches Zn–O"}, {"frequency_cm-1": 343, "symmetry": "Au", "relative_intensity": 10, "raman_active": false, "kinetic_energy": "O 86%", "motion": "bends VO₄ groups"}, {"frequency_cm-1": 344, "symmetry": "Ag", "relative_intensity": null, "raman_active": true, "kinetic_energy": "O 88%", "motion": "bends VO₄ groups"}, {"frequency_cm-1": 363, "symmetry": "Au", "relative_intensity": 8, "raman_active": false, "kinetic_energy": "O 87%", "motion": "stretches Zn–O"}, {"frequency_cm-1": 371, "symmetry": "Au", "relative_intensity": 33, "raman_active": false, "kinetic_energy": "O 90%"}, {"frequency_cm-1": 390, "symmetry": "Au", "relative_intensity": 26, "raman_active": false, "kinetic_energy": "O 83%", "motion": "bends VO₄ groups"}, {"frequency_cm-1": 391, "symmetry": "Ag", "relative_intensity": null, "raman_active": true, "kinetic_energy": "O 88%", "motion": "bends VO₄ groups"}, {"frequency_cm-1": 400, "symmetry": "Ag", "relative_intensity": null, "raman_active": true, "kinetic_energy": "O 86%", "motion": "bends VO₄ groups"}, {"frequency_cm-1": 419, "symmetry": "Au", "relative_intensity": 10, "raman_active": false, "kinetic_energy": "O 92%", "motion": "stretches Zn–O"}, {"frequency_cm-1": 424, "symmetry": "Ag", "relative_intensity": null, "raman_active": true, "kinetic_energy": "O 84%", "motion": "bends VO₄ groups"}, {"frequency_cm-1": 435, "symmetry": "Au", "relative_intensity": 8, "raman_active": false, "kinetic_energy": "O 82%", "motion": "bends VO₄ groups"}, {"frequency_cm-1": 471, "symmetry": "Ag", "relative_intensity": null, "raman_active": true, "kinetic_energy": "O 95%"}, {"frequency_cm-1": 530, "symmetry": "Au", "relative_intensity": 20, "raman_active": false, "kinetic_energy": "O 94%", "motion": "stretches Zn–O"}, {"frequency_cm-1": 538, "symmetry": "Ag", "relative_intensity": null, "raman_active": true, "kinetic_energy": "O 94%", "motion": "stretches Zn–O"}, {"frequency_cm-1": 544, "symmetry": "Au", "relative_intensity": 59, "raman_active": false, "kinetic_energy": "O 91%", "motion": "stretches Zn–O"}, {"frequency_cm-1": 561, "symmetry": "Ag", "relative_intensity": null, "raman_active": true, "kinetic_energy": "O 92%", "motion": "stretches Zn–O"}, {"frequency_cm-1": 565, "symmetry": "Ag", "relative_intensity": null, "raman_active": true, "kinetic_energy": "O 88%", "motion": "stretches Zn–O"}, {"frequency_cm-1": 567, "symmetry": "Au", "relative_intensity": 42, "raman_active": false, "kinetic_energy": "O 91%", "motion": "stretches Zn–O"}, {"frequency_cm-1": 739, "symmetry": "Au", "relative_intensity": 100, "raman_active": false, "kinetic_energy": "O 73%, V 27%", "motion": "stretches V–O antisymmetrically"}, {"frequency_cm-1": 745, "symmetry": "Ag", "relative_intensity": null, "raman_active": true, "kinetic_energy": "O 72%, V 27%", "motion": "stretches V–O antisymmetrically"}, {"frequency_cm-1": 789, "symmetry": "Au", "relative_intensity": 100, "raman_active": false, "kinetic_energy": "O 67%, V 33%", "motion": "stretches V–O antisymmetrically"}, {"frequency_cm-1": 798, "symmetry": "Ag", "relative_intensity": null, "raman_active": true, "kinetic_energy": "O 67%, V 33%", "motion": "stretches V–O antisymmetrically"}, {"frequency_cm-1": 845, "symmetry": "Au", "relative_intensity": 48, "raman_active": false, "kinetic_energy": "O 79%, V 21%", "motion": "stretches V–O"}, {"frequency_cm-1": 849, "symmetry": "Ag", "relative_intensity": null, "raman_active": true, "kinetic_energy": "O 67%, V 32%", "motion": "stretches V–O antisymmetrically"}, {"frequency_cm-1": 867, "symmetry": "Ag", "relative_intensity": null, "raman_active": true, "kinetic_energy": "O 95%", "motion": "stretches V–O"}, {"frequency_cm-1": 878, "symmetry": "Au", "relative_intensity": 33, "raman_active": false, "kinetic_energy": "O 85%", "motion": "stretches V–O"}]}, "ground_state": {"method": "r²SCAN", "program": "dft", "energy_above_hull_meV_per_atom": 3, "magnetic_order": "none"}, "notes_on_the_results": {"notes": ["The second strongest line, at 789 cm⁻¹, is 100% as strong as the strongest, so a small error could make them change places.", "The Born charges, as means over directions and each element's atoms, are 4.13 for Bi, 2.39 for Zn, 3.70 for V and −2.10 for O.", "The remaining notes are on the crystal's structure and ground state.", "Without spin–orbit coupling, a wide gap in r²SCAN of an oxide of Bi is typically within about 10% of the measured edge of absorption."]}, "run_times": {"this_property": ["r²SCAN DFPT Γ-point phonons, permittivity and Born charges with their ground state (20 atoms, 36 k-points, 36-point k-mesh for the density and further k-points of its own for the field's response): 37 s on 16 vCPUs (AMD EPYC)."]}}